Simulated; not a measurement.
{"formula": "TaZn2", "space_group": "P6_3/mmc", "property": "core-level shift in X-ray photoemission", "of": {"line": "Ta 4f", "reference": "tantalum, in space group 229"}, "method": {"name": "r²SCAN without spin–orbit coupling, with a core electron lifted to the Fermi level on one atom in a supercell of 36 atoms, and the valence electrons relaxed (ΔSCF). Our own script subtracts the reference crystal's result", "program": "VASP 6.6.1", "known_error": "In our tests on 43 lines of metals it missed the measured shifts by 0.3 eV on average, and Pd's and Pt's in intermetallics were about 0.6 too high."}, "notes": ["A positive shift is a higher binding energy than the reference's. The initial-state part is from the level's depth in the ground state, and the screening part is positive where the hole is screened less well than in the reference. Satellites, vibrations and surfaces are left out.", "The level's depth is from the crystal's own cell, and the screening part from two runs of the supercell with the same settings, with the hole and without. There the hole's atom is a species of its own, and the others may have softer PAW files.", "The reference was calculated at its measured structure."], "values": {"binding_energy_from_the_fermi_level_eV": 22.19, "binding_energy_shift_eV": 0.59, "initial_state_part_eV": 0.6, "screening_part_eV": -0.01, "counted_from": "the Fermi level", "reference_counted_from": "the Fermi level"}, "structure": {"cell": {"a": 5.01, "c": 8.03}, "sites": [["Ta", "4f", "1/3", "2/3", 0.0679], ["Zn", "2a", 0, 0, 0], ["Zn", "6h", 0.8276, 0.6552, 0.25]], "relaxed_in": "r²SCAN", "starting_structure": "a calculated one from the Materials Project"}, "ground_state": {"method": "r²SCAN", "program": "our DFT code", "energy_above_hull_meV_per_atom": 0, "magnetic_order": "none"}, "run_times": {"this_property": ["VASP, r²SCAN ground state with its core levels, 2 runs: 19 s (1 atom, 23×23×23 k-mesh) and 3.5 min (12 atoms, 600 k-points) on 16 vCPUs (AMD EPYC).", "VASP, r²SCAN ΔSCF core-level binding energy from a ground state and a core-hole run, 2 runs (4×4×4 k-mesh): 5.0 min (27 atoms) and 8.1 min (36 atoms) on 16 vCPUs.", "Together these used 4.5 vCPU-hours.", "Its runs, timed or not, include those on its reference."]}}